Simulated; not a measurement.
{"formula": "ThCo2Sn2", "space_group": "P4/nmm", "property": "orbital make-up of the electronic states", "method": {"name": "r²SCAN, with Löwdin's projections of the states", "program": "our DFT code", "known_error": "In our tests on 61 crystals, our DFT code and VASP agreed within 0.05 eV on a centre and 1 point on a share nine times in ten, but another choice of orbitals often changes a share by 10 to 60% of itself, and typically moves a centre by 0.1 eV, or by 0.3 for an early metal's d and 0.7 for a metal's p."}, "notes": ["Our DFT code projects the states on free atoms' orbitals, made orthogonal by Löwdin's method, and our own script averages over energy, so counts and shares are approximate.", "A shell's centre is the mean energy of the middle 80% of its filled states, over all its element's atoms, and its marks are the means around their 10% and 90% points. Its count includes its share of the bonds, so a formally empty shell has one too.", "Energies are from the Fermi level, and states are counted down to −12 eV, or −17 for Th 6d, Sn 5s and Sn 5p. A shell may have gaps between its marks, so its centre is a mean and needn't be a level. Weight in a distant band can pull a mark far out, and the centre too.", "Densities of states are of both spins, and are converged to about 5%, except beside narrow peaks and in dips. Those at the Fermi level are averaged over about 0.1 eV, so beside a steep edge they take in its tail.", "The rest of the states lies in shells that aren't named, such as most elements' outer s, or in no orbital, as between the atoms. Most metals' empty p shells aren't projected on, so their neighbours' counts and shares take in part of that weight.", "The d shell of Th is wide enough to take in part of the neighbours' states, so its weight in the filled states and at the Fermi level can be too high.", "The f shell of Th is empty in the free atom, so its count is mixed in from other states, and its weight in the filled states and at the Fermi level depends much on the projection.", "These states are calculated without spin–orbit coupling, which would split Sn 5p, Th 5f and Th 6d.", "The remaining notes are on the crystal's structure and ground state.", "r²SCAN puts the magnetic metals Cr, Fe and Co too low in energy beside many of their compounds, so one that has been made can seem unstable, most of all where that element is among its competing phases.", "r²SCAN can give a metal moments that are too large, or that the real one lacks, and can choose the wrong order."], "caution": "The crystal's structure or ground state is in some doubt; see the notes after the results.", "structure": {"origin_choice": 2, "cell": {"a": 4.42, "c": 10.199}, "sites": [["Th", "2c", 0.25, 0.25, 0.237], ["Co", "2a", 0.75, 0.25, 0], ["Co", "2c", 0.25, 0.25, 0.6311], ["Sn", "2b", 0.75, 0.25, 0.5], ["Sn", "2c", 0.25, 0.25, 0.8744]], "relaxed_in": "r²SCAN", "starting_structure": "a calculated one from the Materials Project"}, "values": {"filled_shells": {"Th 6d": {"electrons_per_atom": 2.8, "centre_eV": -2.53, "lower_mark_eV": -7.0, "upper_mark_eV": -0.5}, "Th 5f": {"electrons_per_atom": 0.5, "centre_eV": -1.35, "lower_mark_eV": -4.1, "upper_mark_eV": -0.2}, "Co 3d": {"electrons_per_atom": 7.9, "centre_eV": -1.8, "lower_mark_eV": -3.3, "upper_mark_eV": -0.6}, "Sn 5s": {"electrons_per_atom": 1.3, "centre_eV": -7.9, "lower_mark_eV": -9.8, "upper_mark_eV": -3.6}, "Sn 5p": {"electrons_per_atom": 2.9, "centre_eV": -3.12, "lower_mark_eV": -6.0, "upper_mark_eV": -0.9}}, "states_at_the_fermi_level_per_eV_per_atom": 0.57, "mean_states_per_eV_per_atom_in_ranges_from_the_fermi_level": {"−1.5 to 0 eV": 1.23, "−0.3 to 0 eV": 0.61, "0 to 0.3 eV": 0.67, "0 to 1.5 eV": 0.55}, "shares_at_the_fermi_level_percent": {"Co 3d": 46, "Th 6d": 20, "Sn 5p": 15, "Th 5f": 9, "Sn 5s": 2, "the rest": 8}, "states_at_the_fermi_level_per_eV_per_atom_of_its_element": {"Th 6d": 0.58, "Th 5f": 0.25, "Co 3d": 0.66, "Sn 5s": 0.031, "Sn 5p": 0.22}}, "ground_state": {"method": "r²SCAN", "program": "our DFT code", "energy_above_hull_meV_per_atom": 89, "magnetic_order": "antiferromagnetic"}, "notes_on_the_results": {"notes": ["Within 1.5 eV of the Fermi level the density of states, per eV and atom and averaged over about 0.1 eV, is highest (1.73) at −1.25 eV. It stays above half of that from −2.23 to −0.28 eV, which reaches beyond those 1.5 eV. Within 1.5 eV of the Fermi level it is lowest (0.38) at +0.70 eV.", "The remaining notes are on the crystal's structure and ground state.", "Learned potentials relaxed some other structures of this formula and put them higher, and DFT didn't calculate them, so one may still be lower.", "In its magnetic order, a distortion strains the crystal by up to 0.6% and shifts atoms by up to 0.05 Å, which is averaged out in the structure that is given."]}, "run_times": {"this_property": ["Our DFT code, r²SCAN single point with density of states (20 atoms, 144 k-points, 847-point k-mesh for the density of states, spin-polarised): 8.2 min on 16 vCPUs (AMD EPYC)."]}}